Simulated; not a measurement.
{"formula": "Sr2Pt6Ge3", "space_group": "P-62m", "property": "Bader charges", "method": {"name": "r²SCAN, with Bader's analysis of the density", "program": "our DFT code", "known_error": "In our tests on over 100 crystals, our DFT code's and VASP's mean charges of an element differed by 0.01 e in the median, and by about 0.3 e at most, in perchlorates, where our DFT code's match a calculation with all the electrons."}, "notes": ["Sites are numbered by element in the order of the structure's list, and are given only where an element's atoms differ by 0.05 e or more.", "A Bader charge is not an oxidation state: in a salt it's usually smaller, and in an alloy it also counts how the atoms share the space.", "Our own script averages the atoms' charges, and gives any maximum of the density on a bond between two like atoms of a non-metal or metalloid to those atoms.", "Electrons between the atoms, as in an electride, count as an atom's unless the density has a maximum there.", "The values leave out spin–orbit coupling."], "values": {"mean_charges_e": {"Sr": 1.41, "Pt": -0.67, "Ge": 0.39}, "charges_of_unlike_sites_e": {"Pt1": -0.57, "Pt2": -0.76}, "mean_basin_volumes_Å3": {"Sr": 16.7, "Pt": 22.1, "Ge": 15.4}}, "structure": {"cell": {"a": 7.548, "c": 4.298}, "sites": [["Sr", "2c", "1/3", "2/3", 0], ["Pt", "3f", 0.2087, 0, 0], ["Pt", "3g", 0.6971, 0, 0.5], ["Ge", "3g", 0.3693, 0, 0.5]], "relaxed_in": "r²SCAN", "starting_structure": "a calculated one from the Alexandria database"}, "ground_state": {"method": "r²SCAN", "program": "our DFT code", "energy_above_hull_meV_per_atom": 84, "magnetic_order": "none"}, "run_times": {"this_property": ["Our DFT code, r²SCAN single point with Bader charges (11 atoms, 588 k-points): 64 s on 4 vCPUs (Intel Xeon)."]}}